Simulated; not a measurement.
{"formula": "Ca2Pd3AgAs4", "space_group": "P-4m2", "property": "Bader charges", "method": {"name": "r²SCAN, with Bader's analysis of the density", "program": "our DFT code", "known_error": "In our tests on over 100 crystals, our DFT code's and VASP's mean charges of an element differed by 0.01 e in the median, and by about 0.3 e at most, in perchlorates, where our DFT code's match a calculation with all the electrons."}, "notes": ["Sites are numbered by element in the order of the structure's list, and are given only where an element's atoms differ by 0.05 e or more.", "A Bader charge is not an oxidation state: in a salt it's usually smaller, and in an alloy it also counts how the atoms share the space.", "Our own script averages the atoms' charges, and gives any maximum of the density on a bond between two like atoms of a non-metal or metalloid to those atoms.", "Electrons between the atoms, as in an electride, count as an atom's unless the density has a maximum there."], "values": {"mean_charges_e": {"Ca": 1.47, "Pd": -0.44, "Ag": -0.03, "As": -0.4}, "charges_of_unlike_sites_e": {"Pd1": -0.35, "Pd2": -0.49, "As1": -0.2, "As2": -0.2, "As3": -0.59}, "mean_basin_volumes_Å3": {"Ca": 14.4, "Pd": 20.4, "Ag": 19.4, "As": 21.6}}, "structure": {"cell": {"a": 4.351, "c": 10.352}, "sites": [["Ca", "2g", 0, 0.5, 0.2515], ["Pd", "1a", 0, 0, 0], ["Pd", "2g", 0, 0.5, 0.6213], ["Ag", "1b", 0.5, 0.5, 0], ["As", "1c", 0.5, 0.5, 0.5], ["As", "1d", 0, 0, 0.5], ["As", "2g", 0, 0.5, 0.8569]], "relaxed_in": "r²SCAN", "starting_structure": "a calculated one from the Alexandria database"}, "ground_state": {"method": "r²SCAN", "program": "our DFT code", "energy_above_hull_meV_per_atom": 59, "magnetic_order": "none"}, "run_times": {"this_property": ["Our DFT code, r²SCAN single point with Bader charges (10 atoms, 432 k-points): 32 s on 4 vCPUs (AMD EPYC)."]}}